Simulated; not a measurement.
{"formula": "Rb2KPu3O12", "space_group": "R-3m", "property": "magnetic ground state among collinear orders", "method": {"name": "r²SCAN+U (U = 1 eV on Pu)", "program": "dft", "known_error": "Our tests don't give its error for the magnetic order of a compound of Np or Pu, and it can choose the wrong order, or give one to a crystal that really has none."}, "notes": ["The moments are spins alone, and a site's is that within a sphere whose radius is about 0.4 of its atom's shortest bond.", "A label such as O1 counts that element's sites, in the structure's order.", "The values with spin–orbit coupling rest on a further run, with no atom moved and the spins started along c. All the others leave it out. A small change in an actinide's spin doesn't show that the coupling matters little.", "The moments on plutonium are the spins alone, without the orbital moment, which opposes the spin and is usually as large or larger. The real moments on plutonium, and their order, may be quite different, or they may vanish.", "With spin–orbit coupling a gap in r²SCAN+U is usually too narrow, so it needn't be nearer the real one than the gap without."], "caution": "Some of these results are doubtful; see the notes after them.", "values": {"magnetic_order": "ferrimagnetic", "kind_of_order_is_decided_in_this_method": false, "net_moment_μB_per_formula_unit": 1.0, "magnetisation_T": 0.037, "site_moments_μB": {"Pu": [1.03, -1.05], "O1": [-0.01, -0.1], "O2": [0.05, -0.05]}, "with_spin_orbit": {"sizes_of_spin_moments_μB": {"Pu": 1.0}, "net_spin_moment_μB_per_formula_unit": 0.97}, "without_it_on_the_same_k_points": {"sizes_of_spin_moments_μB": {"Pu": 1.04}, "net_spin_moment_μB_per_formula_unit": 1.0}, "list_of_orders": [{"order": "the ground state's order (spins opposed in 2/3 of the Pu–Pu pairs at 3.96 Å, 2/3 at 6.23 Å and 2/3 at 6.86 Å)", "energy_meV_per_magnetic_atom": -8.2}, {"order": "spins opposed in 2/3 of the Pu–Pu pairs at 3.96 Å, 1/3 at 6.23 Å and 2/3 at 6.86 Å", "energy_meV_per_magnetic_atom": -8.1}, {"order": "spins opposed in 2/3 of the Pu–Pu pairs at 3.96 Å, 1/3 at 6.23 Å and 1/3 at 6.86 Å", "energy_meV_per_magnetic_atom": -7.7}, {"order": "spins opposed in none of the Pu–Pu pairs at 3.96 Å, all at 6.23 Å and none at 6.86 Å", "energy_meV_per_magnetic_atom": 0.0}, {"order": "parallel spins", "energy_meV_per_magnetic_atom": 0}]}, "structure": {"cell": {"a": 7.922, "c": 17.383}, "sites": [["Rb", "6c", 0, 0, 0.3944], ["K", "3a", 0, 0, 0], ["Pu", "9d", 0.5, 0, 0.5], ["O", "18h", 0.1286, 0.8714, 0.1439], ["O", "18h", 0.1366, 0.8634, 0.7332]], "relaxed_in": "r²SCAN+U (U = 1 eV on Pu)", "starting_structure": "a calculated one from the Alexandria database"}, "ground_state": {"method": "r²SCAN+U", "program": "dft", "energy_above_hull_meV_per_atom": 54}, "notes_on_the_results": {"notes": ["By their coarse meshes of k-points, the list's energies can be several meV off.", "The magnetic order is undecided, since the lowest states are too close to rank with confidence. One of them has opposed spins and no net moment, and the values are for another. Spins are opposed in 2/3 of the Pu–Pu pairs at 3.96 Å.", "This is the lowest state found from six collinear starts. The list's distances and energies, per Pu, are from rougher runs with fewer k-points, on the structure relaxed from parallel spins. With the full k-points, and relaxed only where that promised a gain, this state lies 8.2 meV per Pu below parallel spins. Relaxing this order promised next to no gain, so its structure is the one to which the parallel start relaxed. The list leaves out the state without moments, which lies at +923.", "The electrons with a U may settle in several states, and this is the lowest that a search found in this cell."]}}